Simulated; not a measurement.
{"material": "amorphous Ga₁₂As₁₀Ge₆Se₇₂", "family": "infrared chalcogenide glasses", "design": {"base": "Se", "second": "Ge", "second_percent": 6, "third": "Ga", "third_percent": 12, "fourth": "As", "fourth_percent": 10}, "nominal_atomic_percent": {"As": 10.0, "Ga": 12.0, "Ge": 6.0, "Se": 72.0}, "method": "One cell of this glass. A learned potential (a NEP) made a melt of about 100 atoms at 1400 K. The DFT code then cooled it on r²SCAN+rVV10's own forces, from 1200 to 300 K at 14 K/ps under 0.3 GPa, at Γ, with large-core PAW datasets, a cutoff of 300 eV, a smearing of 0.15 eV, steps of 10 fs and a loose convergence of the electrons. It then relaxed the atoms and the volume at 0 K, with its usual datasets. One cell's values scatter about the glass's. The load was chosen to bring six trial glasses near their measured densities when a learned potential cooled them. So fast a quench leaves more disorder than a real glass has, and the composition may really crystallise or unmix. The DFT code calculated the cells in r²SCAN+rVV10 at Γ, without spin. A cell counts as relaxed if no force is over 0.15 eV/Å. A learned potential proposes how the ions follow a strain or a field, and directions in which it slides are pinned. That can leave one cell's modulus a fifth too high. The moduli are Voigt's averages, an upper bound. Neighbours are counted within 0.4 Å of the sum of their covalent radii but not across four-membered rings, and their means are over the atoms. The mean bond length averages each kind of bond's median. The formation energy is from the elements' crystals, in the same build and at the same cutoff but on their own k-meshes, with no correction. The electrons' responses are plain r²SCAN's. ε∞ and the Born charges are by perturbation theory, on a shifted 2×2×2 mesh. The spectrum is the DFT code's, of independent electrons on a 2×2×2 mesh, with the empty bands raised by HSE06's shift. Tauc's line is fitted where α is 100,000 to 400,000 per cm. The index is at 1550 nm, from that spectrum alone. The index leaves out the defects' absorption, below the Tauc gap or under 0.25 eV in r²SCAN. From that cut up to the foot of the range of Tauc's fit, or to 0.2 eV above the cut if that is higher, ε₂ is capped by a curve of Tauc's form, (1 − cut/E)², which is scaled to meet the spectrum there, so that ε₂ falls to zero with no step. That shape is a choice. The cut, and the share of ε₂ that the cap keeps, are the whole glass's. A nearly gapless cell's index can be a fifth from the others'. In plain r²SCAN this cell's gap is 1.34 eV at Γ, but 1.23 eV on the spectrum's mesh, so a gap at Γ overstates its band gap.", "check_against_measurements": "None of these values has been checked against measurements.", "atoms_in_the_cell": {"As": 10, "Ga": 12, "Ge": 6, "Se": 72}, "density_g_per_cm3": 4.449, "youngs_modulus_gpa": null, "mean_coordination": 2.6, "mean_bond_length_angstrom": 2.404, "formation_energy_ev_per_atom": -0.187, "static_dielectric_constant": 11.481, "refractive_index": 2.717, "tauc_gap_ev": null, "bulk_modulus_gpa": null, "shear_modulus_gpa": null, "electronic_dielectric_constant": 7.477, "hse06_gap_between_levels_at_gamma_ev": 1.885, "failures": [], "structure_relaxed_by_dft": {"cubic_cell_side_angstrom": 14.222, "positions_angstrom": {"As": [[1.389, 7.785, 1.851], [8.631, 10.963, 13.623], [3.289, 10.79, 8.51], [9.489, 2.062, 9.16], [4.449, 5.464, 11.607], [0.36, 12.194, 12.131], [11.046, 12.477, 8.686], [8.7, 13.84, 12.264], [13.348, 7.072, 13.907], [6.85, 8.911, 6.19]], "Ga": [[1.556, 11.171, 3.512], [1.32, 0.526, 3.972], [3.106, 1.439, 6.554], [0.089, 8.225, 10.333], [12.92, 5.195, 4.365], [9.424, 3.342, 13.644], [10.293, 7.844, 5.363], [13.128, 6.404, 7.456], [6.648, 13.081, 9.223], [9.147, 5.663, 7.969], [11.627, 2.95, 6.499], [1.272, 12.277, 6.577]], "Ge": [[3.618, 2.39, 13.157], [3.166, 2.412, 9.468], [6.958, 7.054, 4.541], [4.007, 8.382, 3.654], [12.12, 4.29, 1.432], [1.625, 14.191, 0.315]], "Se": [[11.209, 6.282, 0.473], [0.023, 4.727, 2.402], [7.049, 5.236, 9.078], [4.956, 2.222, 7.927], [11.754, 11.511, 5.261], [11.794, 1.88, 4.315], [8.112, 0.346, 7.789], [0.224, 0.458, 12.455], [3.188, 0.922, 11.362], [12.226, 9.246, 10.914], [14.037, 13.945, 5.704], [12.162, 10.709, 7.401], [0.837, 7.497, 8.249], [5.621, 6.392, 7.623], [6.586, 11.622, 0.506], [4.248, 13.107, 8.834], [3.085, 13.053, 3.621], [7.23, 2.378, 4.09], [13.477, 9.001, 2.233], [7.475, 10.883, 8.96], [9.647, 9.283, 0.725], [1.81, 3.873, 13.614], [2.939, 9.718, 1.942], [13.714, 4.238, 6.435], [7.792, 10.545, 4.56], [9.436, 11.349, 10.138], [1.357, 1.623, 8.223], [12.693, 13.218, 13.285], [8.488, 13.275, 2.798], [5.627, 10.694, 12.778], [12.607, 4.642, 10.476], [6.585, 0.044, 11.307], [10.502, 11.522, 0.814], [8.45, 4.632, 1.218], [11.724, 1.673, 8.488], [7.269, 7.233, 13.768], [8.06, 1.232, 14.068], [5.875, 7.592, 2.513], [2.977, 5.897, 13.511], [3.659, 13.161, 6.175], [8.812, 4.428, 11.565], [8.84, 6.735, 12.089], [1.147, 11.664, 8.919], [3.763, 0.911, 0.786], [9.416, 8.02, 7.534], [2.609, 2.438, 4.481], [2.189, 6.885, 3.96], [11.355, 6.23, 9.164], [6.534, 0.237, 3.638], [10.86, 3.954, 3.546], [9.419, 3.886, 6.45], [10.356, 0.941, 11.169], [6.558, 3.596, 2.157], [4.59, 9.581, 5.59], [9.132, 6.668, 3.703], [5.713, 5.274, 5.55], [13.839, 11.368, 2.123], [10.072, 10.066, 4.209], [12.902, 9.332, 13.171], [5.275, 8.4, 13.233], [5.57, 3.577, 12.598], [1.22, 10.119, 5.553], [11.723, 2.608, 14.065], [3.636, 9.309, 10.361], [2.776, 4.668, 10.074], [1.735, 9.315, 11.766], [14.206, 0.336, 1.954], [9.598, 0.706, 1.624], [2.127, 12.006, 13.726], [9.754, 13.176, 6.767], [12.661, 7.481, 5.256], [14.035, 6.039, 11.715]]}}, "notes_on_the_results": {"why_null": "Values of tauc_gap_ev that aren't known to be sound are left out. Values of youngs_modulus_gpa, bulk_modulus_gpa and shear_modulus_gpa that aren't known to be sound are left out."}, "run_times": ["melt and quench on a learned NEP in LAMMPS, and an anneal on PET-MAD-S 1.6, of which only 4 hot melts are used here, 6 runs (100 atoms): 693 to 1,139 s each on 4 vCPUs (AMD EPYC, Intel Xeon).", "r²SCAN+rVV10 dynamics in the DFT code, for one of a quench's four stages, 16 runs (100 atoms): 205 to 269 s each on one H100.", "r²SCAN+rVV10 relaxation, 4 runs (100 atoms): 118 to 188 s each on 8 vCPUs (Intel Xeon).", "r²SCAN optical spectrum and HSE06 levels in the DFT code, 4 runs (100 atoms): 130 to 395 s each on 16 vCPUs (AMD EPYC, Intel Xeon).", "r²SCAN+rVV10 elastic constants in the DFT code, with the ions' moves proposed by the learned potential PET-MAD-S 1.6, 4 runs (100 atoms): 185 to 403 s each on 16 vCPUs (AMD EPYC, Intel Xeon).", "r²SCAN response to a field in the DFT code, 4 runs (100 atoms): 20 to 22 s each on one H100.", "r²SCAN+rVV10 force constants in the DFT code, along moves proposed by the learned potential PET-MAD-S 1.6, 4 runs (100 atoms): 109 to 228 s each on 16 vCPUs (AMD EPYC, Intel Xeon)."]}